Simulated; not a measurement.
{"formula": "CoInGa2", "space_group": "Cmcm", "property": "optical response and colour of a metal", "method": {"name": "r²SCAN", "program": "dft", "known_error": "In our tests on 21 metals, its reflectance near 633 nm missed the measured one by 4 percentage points in the median, but by 19 to 28 in copper, TiN and AuAl₂, and in an earlier test by 38 in VN."}, "notes": ["The spectrum is that of independent particles, without local fields or spin–orbit coupling. The free electrons' damping isn't calculated, but taken as 0.1 eV. The transitions between bands are smeared by 0.1 eV, and their lifetimes, which would smooth peaks and dips, are left out.", "A reflectance is a flat surface's at normal incidence, and the colour is that of its mirror reflection in daylight. They and ε are means over polarisations. The film is free-standing and has that mean ε, and the sunlight is AM1.5G. The sphere is far smaller than the wavelength, and a value for a range is a mean over photon energy.", "The lowest plasmon is taken as the first energy at which ε₁ rises through zero with an ε₂ under 2, or under 5 if that zero is sharp. The strongest peak of energy loss can lie far higher. Over 8 eV ε₁ often grazes zero, so the plasmon can be many eV wide, and another zero could have counted. Its energy hasn't been tested against measurement.", "The remaining notes are on the crystal's structure and ground state.", "r²SCAN puts the magnetic metals Cr, Fe and Co too low in energy beside many of their compounds, so one that has been made can seem unstable, most of all where that element is among its competing phases."], "structure": {"cell": {"a": 3.586, "b": 9.134, "c": 7.802}, "sites": [["Co", "4c", 0, 0.2308, 0.25], ["In", "4c", 0, 0.9488, 0.25], ["Ga", "8f", 0, 0.347, 0.5484]], "relaxed_in": "r²SCAN", "starting_structure": "a calculated one from the Alexandria database"}, "values": {"unscreened_plasma_energy_of_free_electrons_eV": 4.24, "least_unscreened_plasma_energy_over_polarisations_eV": 3.07, "polarisation_of_plasmon_and_onset": "along c", "lowest_plasmon_eV": 14.29, "interband_onset_eV": null, "reflectance_percent": {"450 nm": 57, "550 nm": 56, "633 nm": 55, "650 nm": 55}, "permittivity_at_633_nm": {"ε1": 13, "ε2": 29}, "interband_ε2": {"0.5 eV": 54, "0.75 eV": 31, "1 eV": 21, "1.25 eV": 19, "1.5 eV": 25, "2 eV": 29, "3 eV": 32, "5 eV": 7.8}, "colour_CIELAB": {"L*": 80, "a*": 0, "b*": -1, "C*": 1}, "sunlight_absorbed_by_an_opaque_piece_percent": 43, "daylight_through_a_10_nm_film_percent": 14, "width_of_hyperbolic_range_eV": 0.06, "absorption_of_a_small_sphere_in_water_um2_per_um3": {"400 to 700 nm": 7.5, "700 to 1350 nm": 4.4}, "mean_interband_ε2_from_800_to_2500_nm": 28}, "ground_state": {"method": "r²SCAN", "program": "dft", "energy_above_hull_meV_per_atom": 97, "magnetic_order": "none"}, "notes_on_the_results": {"notes": ["The free electrons' plasma energy is 4.24 eV (4.5 along a, 3.1 along b and 4.9 along c). The plasmon is given for light polarised along c, where the crystal conducts best. That polarisation's ε₁ first rises through zero at 1.22 eV, but with an ε₂ of 13 that is too damped to count as a plasmon. The lowest zero that is sharp, or has little loss, is the plasmon at 14.29 eV.", "Up to 8 eV, the mean ε₂ of the transitions between bands has local peaks of 54 at 0.5 eV and 33 at 3.1 eV. For light polarised along c, the ε₂ of the transitions between bands is already over 1 at 0.3 eV, the lowest energy that is looked at, so no onset is given. A clear window, in which it stays under 1 just above the plasmon, is looked for only where the plasmon lies under 5 eV.", "At 633 nm, by axis, ε is 7.9 + 41i along a, 20 + 26i along b and 12 + 21i along c. Depending on the polarisation, it reflects 62% along a, 53% along b and 50% along c, a contrast of 12 points.", "Between 0.5 and 5 eV, a small sphere of it in water absorbs with its most prominent peak at 1.19 eV, where its cross-section for each volume is 5.3 μm² per μm³ and ε is −1.7 + 13i for the polarisation that absorbs most. By 5 eV that cross-section has risen further, to 40. The sphere's plasmon needs ε₁ near −3.5 and a small ε₂.", "From 0.91 eV to 0.97 eV the crystal is hyperbolic: ε₁ is negative for one polarisation and positive for another, and in both larger in size than ε₂. The loss matters least at 0.94 eV, where ε is −5.4 + 37i along a, 21 + 20i along b and −21 + 19i along c. Its lower end is set by the positive ε₁, and just beyond it ε is 20 + 20i along b. Its upper end is set by the negative ε₁, and just beyond it ε is −17 + 17i along c."]}, "run_times": {"this_property": ["r²SCAN single point with independent-particle optics (8 atoms, 480 k-points, 240-point k-mesh for the optics, 106 bands, k·p interpolation between the k-points): 87 s on 4 vCPUs (AMD EPYC)."]}}